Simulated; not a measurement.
{"formula": "ZnSnO3", "space_group": "R-3c", "property": "spin–orbit splittings at the band edges", "method": {"name": "r²SCAN with spin–orbit coupling", "program": "dft", "known_error": "In our tests on 11 semiconductors with no atom heavier than tellurium, r²SCAN's split-off energies were typically 5% under the measured ones (in Carrier and Wei, arXiv:cond-mat/0403409), while its gaps are usually too narrow, and its spin splittings have had only one test against measurement (Sakano et al., arXiv:1205.3005)."}, "notes": ["The bands, and so the gap, were made self-consistent with spin–orbit coupling, with no atom moved.", "The crystal has an inversion, which with time reversal keeps every level twofold, so no band's spins are split.", "The remaining notes are on the crystal's structure and ground state.", "The gap of an oxide of Zn, Cd, In or tetravalent Sn in r²SCAN is often half the real one."], "caution": "The crystal's structure or ground state is in some doubt; see the notes after the results.", "structure": {"cell": {"a": 5.306, "c": 14.04}, "sites": [["Zn", "6a", 0, 0, 0.25], ["Sn", "6b", 0, 0, 0], ["O", "18e", 0.3611, 0, 0.25]], "relaxed_in": "r²SCAN", "starting_structure": "a calculated one from the Open Quantum Materials Database"}, "values": {"r²SCAN_gap_without_the_coupling_eV": 2.02, "r²SCAN_gap_with_the_coupling_eV": 2.0, "valence_top_at": "Γ", "conduction_bottom_at": "Γ", "valence_spin_splitting_meV": 0, "valence_spin_splitting_coefficient_α_eV_Å": 0, "conduction_spin_splitting_meV": 0, "conduction_spin_splitting_coefficient_α_eV_Å": 0}, "measured": ["Measured on ZnSnO3 (phase not stated): band gap 3.5 eV (1e+20 carriers per cm³).", "Measured on ZnSnO3 (R-3): band gap 3.7 eV (powder, optical absorption)."], "ground_state": {"method": "r²SCAN", "program": "dft", "energy_above_hull_meV_per_atom": 50, "magnetic_order": "none"}, "notes_on_the_results": {"notes": ["Without the coupling, neither edge is a threefold level that lies clear of the other bands, so no split-off energy is given.", "The remaining notes are on the crystal's structure and ground state.", "Another structure of this formula, one from the Materials Project in space group R3c, lies 18 meV per atom below the crystal."]}, "run_times": {"this_property": ["r²SCAN+SOC single point with band energies (10 atoms, 108 k-points, with a search for the band edges over many further k-points): 7 s on 16 vCPUs (AMD EPYC)."]}}